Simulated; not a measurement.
{"formula": "Ce3Th3O11", "space_group": "Pm", "property": "magnetic ground state among collinear orders", "method": {"name": "r²SCAN+U (U = 1 eV on Ce)", "program": "dft", "known_error": "On oxides and halides of Ce and uranium we have tested it on only two measured magnets, which are too few to give its error."}, "notes": ["The moments are spins alone, and a site's is that within a sphere whose radius is about 0.4 of its atom's shortest bond.", "A label such as Ce1 counts that element's sites, in the structure's order.", "The values with spin–orbit coupling rest on a further run, with no atom moved and the spins started along c. All the others leave it out. A small change in Ce's spin doesn't show that the coupling matters little.", "The polarisation is averaged over about 0.1 eV.", "The electrons with a U may settle in several states, and this is the lowest that a search found in this cell. The moment on Ce is the spin alone, without the orbital moment, which opposes the spin and is usually larger."], "caution": "Some of these results are doubtful; see the notes after them.", "structure": {"cell": {"a": 6.854, "b": 3.927, "c": 9.67, "beta": 89.99}, "sites": [["Ce", "1a", 0, 0, 0], ["Ce", "1a", 0.3459, 0, 0.6541], ["Ce", "1b", 0.5314, 0.5, 0.0076], ["Th", "1a", 0.6835, 0, 0.3369], ["Th", "1b", 0.1838, 0.5, 0.3281], ["Th", "1b", 0.8557, 0.5, 0.6712], ["O", "1a", 0.0124, 0, 0.2458], ["O", "1a", 0.0332, 0, 0.7575], ["O", "1a", 0.3502, 0, 0.4116], ["O", "1a", 0.6633, 0, 0.0774], ["O", "1a", 0.6892, 0, 0.5892], ["O", "1b", 0.176, 0.5, 0.5738], ["O", "1b", 0.2047, 0.5, 0.0643], ["O", "1b", 0.4907, 0.5, 0.771], ["O", "1b", 0.52, 0.5, 0.2539], ["O", "1b", 0.8448, 0.5, 0.9166], ["O", "1b", 0.8489, 0.5, 0.4172]], "relaxed_in": "r²SCAN+U (U = 1 eV on Ce)", "starting_structure": "a calculated one from the Materials Project"}, "values": {"magnetic_order": "ferromagnetic", "kind_of_order_is_decided_in_this_method": false, "net_moment_μB_per_formula_unit": 2.0, "magnetisation_T": 0.09, "site_moments_μB": {"Ce1": 0.7, "Ce2": 0.68, "Ce3": 0.47}, "spin_polarisation_at_fermi_level_percent": 100, "whole_band_gap_of_the_insulating_spin_eV": 3.54, "with_spin_orbit": {"sizes_of_spin_moments_μB": {"Ce": {"from": 0.46, "to": 0.69}}, "net_spin_moment_μB_per_formula_unit": 1.97}, "without_it_on_the_same_k_points": {"sizes_of_spin_moments_μB": {"Ce": {"from": 0.47, "to": 0.7}}, "net_spin_moment_μB_per_formula_unit": 2.0}, "list_of_orders": [{"order": "parallel spins", "energy_meV_per_magnetic_atom": 0}, {"order": "spins opposed in none of the Ce1–Ce3 pairs at 3.76 Å, none at 4.14 Å and all of the Ce2–Ce3 pairs at 6.67 Å", "energy_meV_per_magnetic_atom": 0.0}, {"order": "spins opposed in all of the Ce1–Ce3 pairs at 3.76 Å, none at 4.14 Å and none of the Ce2–Ce3 pairs at 6.67 Å", "energy_meV_per_magnetic_atom": 0.8}]}, "ground_state": {"method": "r²SCAN+U", "program": "dft", "energy_above_hull_meV_per_atom": 27}, "notes_on_the_results": {"notes": ["By their coarse meshes of k-points, the list's energies can be several meV off.", "One compound that might be among its lowest competing phases, Ce₁₆O₂₇ (from the Materials Project, space group P1, with 86 atoms in its primitive cell), went uncalculated, so the energy above the hull may be too low.", "The magnetic order is undecided, since the lowest states are too close to rank with confidence. One of them has opposed spins and no net moment, and the values are for another.", "This is the lowest state found from 25 collinear starts. The list's distances and energies, per Ce, are from rougher runs with fewer k-points, on the structure relaxed from parallel spins. With the full k-points, and relaxed only where that promised a gain, the best other state lies 0.1 meV per Ce higher. The list leaves out further states, from +0.9 up.", "It is a half-metal, with its gap in the minority spin.", "The crystal comes out as a metal with its U, which suits insulators: a U favours moments, and an order of charges or orbitals that would open a gap can be missed."]}}